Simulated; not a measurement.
{"formula": "Fe3Ni12Cu", "space_group": "P4/mmm", "property": "electric field gradients and quadrupole couplings", "method": {"name": "r²SCAN", "program": "our DFT code", "known_error": "In our tests on 74 crystals, none a known magnet or with a U, 83 quadrupole couplings lay typically 10% from the measured ones, but small ones can be far off, and in four salts with nearly degenerate d orbitals Fe's Mössbauer splittings were mostly 1.6 to 3 times too large."}, "notes": ["The gradients are for atoms at rest. Vzz is the tensor's principal value of largest size. A coupling is the size of eQVzz/h, for the isotope's tabulated quadrupole moment Q (Stone, IAEA, INDC(NDS)-0833, 2021). A site's number counts its element's sites in the structure's order.", "The gradients are those of the magnetic state, whose order, uneven filling of the orbitals or slight distortion can give a site a gradient or an asymmetry that the structure's symmetry forbids. Where it makes a site's atoms differ, the largest is given. An NQR line leaves out the hyperfine field of that order, which would split it.", "The remaining notes are on the crystal's structure and ground state.", "r²SCAN puts the magnetic metals Cr, Fe and Co too low in energy beside many of their compounds, so one that has been made can seem unstable, most of all where that element is among its competing phases.", "r²SCAN can give a metal moments that are too large, or that the real one lacks, and can choose the wrong order."], "caution": "Some of these results are doubtful; see the notes after them.", "structure": {"cell": {"a": 3.512, "c": 14.021}, "sites": [["Fe", "1a", 0, 0, 0], ["Fe", "2g", 0, 0, 0.2525], ["Ni", "1c", 0.5, 0.5, 0], ["Ni", "1d", 0.5, 0.5, 0.5], ["Ni", "2h", 0.5, 0.5, 0.2496], ["Ni", "4i", 0, 0.5, 0.1251], ["Ni", "4i", 0, 0.5, 0.3742], ["Cu", "1b", 0, 0, 0.5]], "relaxed_in": "r²SCAN", "starting_structure": "a calculated one from the Alexandria database"}, "values": {"sites": {"Fe1": {"Vzz_1e21_V_per_m2": -0.09, "asymmetry": 0.0}, "Fe2": {"Vzz_1e21_V_per_m2": -0.1, "asymmetry": 0.0}, "Ni1": {"Vzz_1e21_V_per_m2": 0.99, "asymmetry": 0.0, "isotope": "61Ni", "quadrupole_coupling_size_MHz": 3.87, "highest_NQR_line_MHz": 1.93}, "Ni2": {"Vzz_1e21_V_per_m2": 1.16, "asymmetry": 0.0, "isotope": "61Ni", "quadrupole_coupling_size_MHz": 4.56, "highest_NQR_line_MHz": 2.28}, "Ni3": {"Vzz_1e21_V_per_m2": 0.88, "asymmetry": 0.0, "isotope": "61Ni", "quadrupole_coupling_size_MHz": 3.46, "highest_NQR_line_MHz": 1.73}, "Ni4": {"Vzz_1e21_V_per_m2": 1.12, "asymmetry": 0.07, "isotope": "61Ni", "quadrupole_coupling_size_MHz": 4.4, "highest_NQR_line_MHz": 2.2}, "Ni5": {"Vzz_1e21_V_per_m2": 1.18, "asymmetry": 0.27, "isotope": "61Ni", "quadrupole_coupling_size_MHz": 4.63, "highest_NQR_line_MHz": 2.34}, "Cu": {"Vzz_1e21_V_per_m2": 0.19, "asymmetry": 0.0, "Vzz_axis": "along c", "isotope": "63Cu", "quadrupole_coupling_size_MHz": 1.03, "highest_NQR_line_MHz": 0.513}}}, "ground_state": {"method": "r²SCAN", "program": "our DFT code", "energy_above_hull_meV_per_atom": 10, "magnetic_order": "ferromagnetic"}, "notes_on_the_results": {"notes": ["By Löwdin's projections, Cu's d orbitals hold 9.74 electrons, and dxy + dx²−y² − (dxz + dyz)/2 − dz² is 0.00, with z along the axis of Vzz. These counts move charge from anions to cations, so they compare only between sites with like neighbours, and to about 0.03 electron. A positive imbalance makes Vzz more positive, but uneven p orbitals, which aren't counted, often outweigh it.", "The gradient at Ni1, Ni2, Ni3, Ni4 and Ni5 is less sure than the known error says. In our repeats of gradients over 0.3 × 10²¹ V/m² that passed our other checks, our DFT code's and VASP's sizes differed by over a quarter at 17 of 48 sites of Ni and 12 of 44 of Ir, against 4% of all others.", "At Fe1, Fe2, Ni1, Ni2, Ni3, Ni4 and Ni5, a coarser mesh of k-points may change the gradient by up to a quarter, or by 0.04 × 10²¹ V/m² where it is small."]}, "run_times": {"this_property": ["Our DFT code, r²SCAN single point with electric field gradients, 2 runs (16 atoms, spin-polarised): 93 s (512 k-points) and 3.0 min (1,014 k-points) on 16 vCPUs (Intel Xeon).", "Our DFT code, r²SCAN single point (16 atoms, 1,200 k-points, spin-polarised): 3.1 min on 16 vCPUs (Intel Xeon).", "Together these used 2.0 vCPU-hours."]}}